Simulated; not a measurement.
{"formula": "BiSbS3", "space_group": "Pnma", "property": "electric field gradients and quadrupole couplings", "method": {"name": "r²SCAN+rVV10", "program": "dft", "known_error": "In our tests on 74 crystals, 83 quadrupole couplings of various elements lay typically 10% from the measured ones, and within 25% four times in five, though small ones can be far off."}, "notes": ["The gradients are for atoms at rest. Vzz is the tensor's principal value of largest size. A coupling is the size of eQVzz/h, for the isotope's tabulated quadrupole moment Q (Stone, IAEA, INDC(NDS)-0833, 2021, and for Bi arXiv:2503.19488). A site's number counts its element's sites in the structure's order. The gradients are calculated with harder PAW data than usual, which can change the gradients at elements other than Bi by about a tenth.", "Spin–orbit coupling is left out, which can move the gradients at and beside Bi and Sb. In our tests it moved some heavy elements' by next to nothing, and Bi's in Bi₂Se₃ by over half.", "The remaining notes are on the crystal's structure and ground state.", "Without spin–orbit coupling, the gap in r²SCAN+rVV10 of a compound of Pb, Bi or Po can be far wider than the real one, as it is in PbTe and Bi₂Te₃.", "With spin–orbit coupling a gap in r²SCAN+rVV10 is usually too narrow, so it needn't be nearer the real one than the gap without."], "structure": {"cell": {"a": 11.317, "b": 3.932, "c": 11.14}, "sites": [["Bi", "4c", 0.0083, 0.25, 0.1695], ["Sb", "4c", 0.3481, 0.25, 0.9595], ["S", "4c", 0.0501, 0.25, 0.624], ["S", "4c", 0.2069, 0.25, 0.3097], ["S", "4c", 0.3775, 0.25, 0.56]], "relaxed_in": "r²SCAN+rVV10", "starting_structure": "a calculated one from the Materials Project"}, "values": {"sites": {"Bi": {"Vzz_1e21_V_per_m2": 14.8, "asymmetry": 0.56, "Vzz_axis": "towards a neighbouring S", "isotope": "209Bi", "quadrupole_coupling_size_MHz": 151, "highest_NQR_line_MHz": 24.5}, "Sb": {"Vzz_1e21_V_per_m2": -22.6, "asymmetry": 0.03, "isotope": "121Sb", "quadrupole_coupling_size_MHz": 297, "highest_NQR_line_MHz": 89.2}, "S1": {"Vzz_1e21_V_per_m2": 7.62, "asymmetry": 0.61, "isotope": "33S", "quadrupole_coupling_size_MHz": 12.8, "highest_NQR_line_MHz": 6.78}, "S2": {"Vzz_1e21_V_per_m2": -4.41, "asymmetry": 0.62, "isotope": "33S", "quadrupole_coupling_size_MHz": 7.41, "highest_NQR_line_MHz": 3.93}, "S3": {"Vzz_1e21_V_per_m2": -8.75, "asymmetry": 0.26, "isotope": "33S", "quadrupole_coupling_size_MHz": 14.7, "highest_NQR_line_MHz": 7.42}}}, "ground_state": {"method": "r²SCAN+rVV10", "program": "dft", "energy_above_hull_meV_per_atom": 2, "magnetic_order": "none"}, "notes_on_the_results": {"notes": ["By Löwdin's projections, Bi's p orbital along the axis of Vzz holds 0.72 electrons, and the two across it 0.74 each on average. These counts move charge from anions to cations, so they compare only between sites with like neighbours, and to about 0.03 electron. In our tests an imbalance of under 0.2 electron followed the gradient poorly."]}, "run_times": {"this_property": ["r²SCAN+rVV10 single point with electric field gradients (20 atoms, 90 k-points, 800 eV cutoff): 29 s on 16 vCPUs (AMD EPYC).", "r²SCAN+rVV10 single point (20 atoms, 90 k-points): 13 s on 16 vCPUs (AMD EPYC).", "Together these used 11 vCPU-minutes."]}}